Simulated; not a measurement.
{"material": "amorphous Si₆₁Al₃₉ oxynitride with 47% N", "family": "silicate glasses and oxynitrides", "design": {"base": "Si", "second": "Al", "second_percent": 39, "third": null, "third_percent": 0, "fourth": null, "fourth_percent": 0, "nitrogen": 47}, "nominal_atomic_percent": {"Al": 15.84, "N": 27.91, "O": 31.47, "Si": 24.78}, "method": "One cell of this glass, which learned potentials quenched from the melt and DFT then relaxed. One cell's values scatter about the glass's. Springs kept the hot anions from pairing. So fast a quench leaves more disorder than a real glass has, and the composition may really crystallise or unmix. VASP then calculated the cells in r²SCAN+rVV10 at one k-point, without spin. A cell counts as relaxed if no force is over 0.15 eV/Å. A learned potential proposes how the ions follow a strain or a field, and directions in which it slides are pinned. That can leave one cell's modulus a fifth too high. The moduli are Voigt's averages, an upper bound. Neighbours are counted within 1.32 times the cation's usual distance to its three nearest anions, and their means are over the cations. The mean bond length averages each kind of bond's median. The formation energy is from the elements' crystals and molecules, whose runs had their own cutoff and k-meshes, with no correction. The electrons' responses are plain r²SCAN's. The spectrum is of independent electrons on a finer mesh, with the empty bands raised by HSE06's shift. Tauc's line is fitted where α is 30,000 to 200,000 per cm, and no gap is given where it ends well below the cells' lowest transitions. The index is at 633 nm, from ε∞ in a finite field, with that spectrum's dispersion.", "check_against_measurements": {"summary": "Against measurements on dense films and bulk glasses of oxides and oxynitrides, this method's mean error, and its root-mean-square error in a change, were: density 1% low and 5% (45 cases); Young's modulus 18% low and 21% (29 cases); index 1% high and 3% (34 cases); dielectric constant κ 3% low and 37% (76 cases); Tauc gap 13% low and 23% (31 cases, and 1 with no value). Over amorphous materials of all sorts, they were 1% high and 2% for 50 bond lengths, and 1% high and 13% for 53 coordination numbers. No formation energy or thermal conductivity was compared.", "properties": {"density": {"bar": "met", "least_change_taken_as_resolved": "12%"}, "Young's modulus": {"bar": "missed, with an error in a change of 21% (23% among films), against a bar of 11% and 64% for predicting no change", "least_change_taken_as_resolved": "26%"}, "refractive index": {"bar": "missed, with an error in a change of 4.1% among films, against a bar of 3.5% and 19% for predicting no change", "least_change_taken_as_resolved": "7%"}, "dielectric constant κ": {"bar": "missed, with an error in a change of 37% (45% among films), against a bar of 15% and 90% for predicting no change", "least_change_taken_as_resolved": "57%"}, "Tauc gap": {"bar": "missed, with an error in a change of 23%, against a bar of 9% and 39% for predicting no change", "least_change_taken_as_resolved": "26%"}, "mean bond length": {"bar": "missed, with an error in a change of 2.7% among films, against a bar of 2% and 22% for predicting no change", "least_change_taken_as_resolved": "4%"}, "mean coordination number": {"bar": "missed, with an error in a change of 13% (15% among films), against a bar of 10% and 69% for predicting no change", "least_change_taken_as_resolved": "17%"}}}, "atoms_in_the_cell": {"Al": 16, "N": 28, "O": 30, "Si": 24}, "density_g_per_cm3": 2.819, "youngs_modulus_gpa": 154.058, "mean_coordination": 4.125, "mean_bond_length_angstrom": 1.752, "formation_energy_ev_per_atom": -2.046, "bulk_modulus_gpa": 103.999, "shear_modulus_gpa": 61.47, "failures": [], "structure_from_the_learned_potential": {"cubic_cell_side_angstrom": 10.533, "positions_angstrom": {"Al": [[5.628, 1.915, 5.678], [10.442, 5.983, 7.633], [5.979, 9.424, 0.553], [2.974, 3.299, 3.848], [7.601, 5.97, 8.727], [4.48, 1.507, 0.448], [8.597, 1.908, 5.273], [9.281, 9.984, 10.01], [2.196, 4.444, 8.488], [9.225, 9.482, 4.661], [8.387, 4.313, 0.514], [7.657, 6.74, 6.032], [6.023, 8.077, 3.649], [0.189, 3.655, 2.858], [9.446, 0.666, 7.51], [1.393, 5.745, 5.166]], "N": [[6.035, 0.648, 10.273], [10.086, 4.006, 1.133], [6.826, 1.666, 2.456], [4.304, 2.752, 1.841], [2.177, 7.367, 5.391], [5.908, 0.238, 4.892], [9.799, 2.221, 6.592], [4.394, 7.17, 7.493], [5.751, 1.933, 7.623], [7.129, 8.292, 5.17], [10.512, 10.228, 8.649], [8.215, 10.224, 3.265], [8.398, 0.011, 6.068], [6.187, 5.607, 5.956], [1.903, 3.099, 7.237], [7.116, 2.942, 5.183], [2.226, 4.296, 2.414], [0.304, 5.561, 3.575], [0.994, 6.344, 0.893], [4.112, 4.284, 7.537], [2.276, 4.131, 10.309], [8.228, 6.02, 10.382], [4.015, 2.5, 5.169], [8.032, 0.563, 8.795], [1.172, 2.749, 4.518], [8.9, 0.802, 0.738], [5.633, 4.441, 3.489], [9.581, 2.073, 3.371]], "O": [[0.227, 4.855, 6.184], [4.552, 7.796, 4.409], [2.816, 4.682, 5.14], [6.869, 7.441, 8.097], [1.987, 6.088, 7.648], [0.226, 10.403, 4.596], [5.793, 9.533, 2.402], [6.791, 4.277, 1.454], [2.608, 7.031, 2.844], [8.655, 5.911, 7.318], [5.957, 9.735, 7.512], [8.163, 5.611, 4.444], [4.419, 5.366, 1.139], [0.255, 4.941, 9.049], [5.088, 8.631, 9.792], [1.339, 9.12, 1.524], [6.257, 6.938, 2.324], [1.539, 1.028, 2.568], [2.903, 9.537, 3.481], [4.608, 2.897, 9.852], [9.858, 8.335, 0.191], [3.493, 0.151, 1.007], [7.732, 3.04, 10.016], [9.67, 7.735, 4.686], [1.654, 8.254, 9.631], [6.148, 4.87, 8.535], [2.315, 8.943, 7.434], [10.489, 7.724, 7.68], [8.895, 7.057, 2.254], [7.577, 8.712, 0.361]], "Si": [[5.466, 8.221, 8.305], [0.911, 8.889, 8.296], [3.237, 3.481, 6.272], [6.756, 4.521, 4.801], [5.72, 5.475, 2.098], [7.741, 1.462, 10.245], [3.355, 4.081, 1.091], [6.336, 0.595, 8.486], [1.574, 5.896, 2.416], [8.516, 7.419, 0.712], [8.577, 1.092, 2.366], [0.556, 1.256, 3.878], [0.944, 7.973, 0.474], [5.264, 3.342, 8.471], [6.562, 0.177, 3.328], [5.901, 3.081, 2.409], [9.388, 6.51, 3.69], [5.152, 5.628, 7.233], [2.736, 7.429, 6.986], [0.573, 3.143, 6.198], [6.873, 9.784, 5.888], [0.683, 4.783, 0.108], [2.382, 10.228, 2.107], [3.023, 8.017, 4.081]]}}, "structure_relaxed_by_dft": {"cubic_cell_side_angstrom": 10.523, "positions_angstrom": {"Al": [[5.616, 1.909, 5.674], [10.442, 5.981, 7.624], [5.963, 9.405, 0.559], [2.978, 3.291, 3.828], [7.6, 5.957, 8.717], [4.473, 1.502, 0.455], [8.587, 1.893, 5.258], [9.276, 9.979, 9.995], [2.186, 4.435, 8.474], [9.217, 9.477, 4.662], [8.377, 4.305, 0.517], [7.656, 6.727, 6.028], [6.024, 8.051, 3.645], [0.189, 3.658, 2.866], [9.431, 0.669, 7.506], [1.402, 5.74, 5.166]], "N": [[6.028, 0.646, 10.265], [10.074, 3.993, 1.139], [6.809, 1.657, 2.439], [4.29, 2.75, 1.849], [2.16, 7.373, 5.387], [5.89, 0.232, 4.889], [9.786, 2.217, 6.577], [4.386, 7.164, 7.482], [5.745, 1.929, 7.617], [7.116, 8.271, 5.171], [10.509, 10.233, 8.641], [8.201, 10.217, 3.267], [8.379, 0.018, 6.062], [6.192, 5.587, 5.961], [1.901, 3.104, 7.217], [7.106, 2.925, 5.156], [2.225, 4.298, 2.405], [0.307, 5.559, 3.577], [0.988, 6.338, 0.891], [4.114, 4.275, 7.529], [2.27, 4.134, 10.291], [8.227, 6.014, 10.376], [4.009, 2.495, 5.154], [8.019, 0.557, 8.787], [1.163, 2.762, 4.502], [8.903, 0.803, 0.738], [5.625, 4.452, 3.485], [9.557, 2.076, 3.376]], "O": [[0.222, 4.853, 6.173], [4.553, 7.757, 4.398], [2.822, 4.682, 5.128], [6.857, 7.426, 8.091], [1.984, 6.075, 7.631], [0.221, 10.4, 4.588], [5.785, 9.507, 2.405], [6.792, 4.265, 1.459], [2.601, 7.035, 2.837], [8.657, 5.908, 7.31], [5.939, 9.724, 7.508], [8.156, 5.608, 4.437], [4.425, 5.361, 1.116], [0.252, 4.928, 9.034], [5.073, 8.616, 9.788], [1.329, 9.118, 1.53], [6.268, 6.933, 2.308], [1.536, 1.029, 2.569], [2.912, 9.53, 3.487], [4.601, 2.893, 9.852], [9.852, 8.333, 0.185], [3.498, 0.143, 1.019], [7.727, 3.033, 10.0], [9.659, 7.738, 4.688], [1.667, 8.259, 9.625], [6.141, 4.866, 8.543], [2.326, 8.95, 7.43], [10.49, 7.723, 7.678], [8.896, 7.063, 2.257], [7.568, 8.708, 0.363]], "Si": [[5.455, 8.213, 8.298], [0.919, 8.898, 8.291], [3.238, 3.478, 6.258], [6.747, 4.511, 4.798], [5.72, 5.472, 2.089], [7.734, 1.455, 10.243], [3.352, 4.078, 1.078], [6.329, 0.596, 8.482], [1.575, 5.894, 2.412], [8.511, 7.415, 0.711], [8.567, 1.086, 2.363], [0.55, 1.266, 3.877], [0.948, 7.966, 0.474], [5.263, 3.338, 8.47], [6.546, 0.173, 3.324], [5.888, 3.076, 2.421], [9.384, 6.506, 3.692], [5.15, 5.624, 7.231], [2.728, 7.429, 6.979], [0.566, 3.143, 6.189], [6.86, 9.768, 5.875], [0.674, 4.771, 0.106], [2.38, 10.216, 2.115], [3.025, 8.006, 4.084]]}}, "run_times": ["melt and quench on the learned potential PET-MAD-S 1.6 (with VASP's single points, to correct its pressure), 6 runs (96 to 101 atoms): 6,563 to 9,833 s each on 4 vCPUs (AMD EPYC).", "r²SCAN+rVV10 relaxation in VASP, 6 runs (96 to 101 atoms): 256 to 337 s each on 16 vCPUs (AMD EPYC).", "r²SCAN response to a field in VASP, 4 runs (96 to 101 atoms): 660 to 911 s each on 16 vCPUs (AMD EPYC).", "r²SCAN+rVV10 force constants in VASP, 4 runs (96 to 101 atoms): 387 to 627 s each on 16 vCPUs (AMD EPYC, Intel Xeon).", "r²SCAN+rVV10 elastic constants in VASP, 6 runs (96 to 101 atoms): 658 to 884 s each on 16 vCPUs (AMD EPYC).", "HSE06 levels in VASP, 4 runs (96 to 101 atoms): 81 to 591 s each on 16 vCPUs (AMD EPYC).", "r²SCAN optical spectrum in VASP, 4 runs (96 to 101 atoms): 378 to 558 s each on 16 vCPUs (AMD EPYC)."]}